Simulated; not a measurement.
{"material": "amorphous In₈₉Si₁₁ oxide", "family": "amorphous oxide semiconductors", "design": {"base": "In", "second": "Si", "second_percent": 11, "third": null, "third_percent": 0, "fourth": null, "fourth_percent": 0}, "nominal_atomic_percent": {"In": 34.83, "O": 60.86, "Si": 4.31}, "method": "The learned potential PET-MAD-S 1.6 cooled 6 melts of about 98 atoms (starting temperature 3100 to 3700 K) at 68 to 240 K/ps, with its pressure corrected to DFT's, to 45% of their starting temperature, and then to 300 K in a few ps. r²SCAN+rVV10 then relaxed each glass's atoms and volume at 0 K. Springs kept the hot anions from pairing. So fast a quench leaves more disorder than a real glass has, and the composition may really crystallise or unmix. VASP then calculated the cells in r²SCAN+rVV10 at one k-point, without spin. A cell counts as relaxed if no force is over 0.15 eV/Å. A learned potential proposes how the ions follow a strain or a field, and directions in which it slides are pinned. That can leave one cell's modulus a fifth too high. The moduli are Voigt's averages, an upper bound. Neighbours are counted within 1.32 times the cation's usual distance to its three nearest anions, and their means are over the cations. The mean bond length averages each kind of bond's median. The formation energy is from the elements' crystals and molecules, whose runs had their own cutoff and k-meshes, with no correction. The electrons' responses are plain r²SCAN's. ε∞ is from our DFT code, by perturbation theory on a 3×3×3 mesh, with the cells as VASP had relaxed them. The ions' part of κ is VASP's, with Born charges from a finite field at one k-point. The spectrum is VASP's, of independent electrons on a 3×3×3 mesh, with the empty bands raised by HSE06's shift. Tauc's line is fitted where α is 30,000 to 200,000 per cm, and no gap is given where it ends well below the cells' lowest transitions. The index is at 633 nm, from our DFT code's ε∞, with that spectrum's dispersion.", "check_against_measurements": {"summary": "Against measurements on dense films and bulk glasses of oxides and oxynitrides, this method's mean error, and its root-mean-square error in a change, were: density 1% low and 5% (45 cases); Young's modulus 18% low and 21% (29 cases); index 1% high and 3% (34 cases); dielectric constant κ 3% low and 37% (76 cases); Tauc gap 13% low and 23% (31 cases, and 1 with no value). Over amorphous materials of all sorts, they were 1% high and 2% for 50 bond lengths, and 1% high and 13% for 53 coordination numbers. No formation energy or thermal conductivity was compared. Those cases had ε∞ from VASP's finite field at one k-point, so the index and κ with our DFT code's ε∞ haven't been compared with measurements.", "properties": {"density": {"bar": "met", "least_change_taken_as_resolved": "12%"}, "Young's modulus": {"bar": "missed, with an error in a change of 21% (23% among films), against a bar of 11% and 64% for predicting no change", "least_change_taken_as_resolved": "26%"}, "refractive index": {"bar": "missed, with an error in a change of 4.1% among films, against a bar of 3.5% and 19% for predicting no change", "least_change_taken_as_resolved": "7%"}, "dielectric constant κ": {"bar": "missed, with an error in a change of 37% (45% among films), against a bar of 15% and 90% for predicting no change", "least_change_taken_as_resolved": "57%"}, "mean bond length": {"bar": "missed, with an error in a change of 2.7% among films, against a bar of 2% and 22% for predicting no change", "least_change_taken_as_resolved": "4%"}, "mean coordination number": {"bar": "missed, with an error in a change of 13% (15% among films), against a bar of 10% and 69% for predicting no change", "least_change_taken_as_resolved": "17%"}}}, "density_g_per_cm3": {"mean": 6.4, "standard_error": 0.099, "cells": 6}, "youngs_modulus_gpa": {"mean": 100.589, "standard_error": 4.73, "cells": 6}, "refractive_index": {"mean": 2.094, "standard_error": 0.019, "cells": 4}, "static_dielectric_constant": {"mean": 15.114, "standard_error": 0.71, "cells": 4}, "mean_coordination": {"mean": 5.455, "standard_error": 0.049, "cells": 6}, "mean_bond_length_angstrom": {"mean": 2.118, "standard_error": 0.006, "cells": 6}, "formation_energy_ev_per_atom": {"mean": -1.919, "standard_error": 0.006, "cells": 6}, "reuss_lower_bound_on_youngs_modulus_gpa": 89.833, "neighbours": {"In": {"O": {"number": 5.631, "median_distance_angstrom": 2.159}}, "O": {"In": {"number": 3.231, "median_distance_angstrom": 2.159}, "Si": {"number": 0.279, "median_distance_angstrom": 1.638}}, "Si": {"O": {"number": 4.0, "median_distance_angstrom": 1.638}}}, "notes_on_the_results": {"remarks": ["1 of the 6 melts showed Bragg peaks at first, and ended amorphous only when cooled again, faster.", "HSE06's highest filled and lowest empty levels at Γ, which may be a defect's, lie 2.39, 2.22, 2.47, 2.19 eV apart in the cells. It puts the six levels on each side of the gap 1.08 eV further apart, on average, than r²SCAN does.", "No Tauc gap is given, since the fitted line ends below the cells' lowest transitions.", "The cells' own indices are 2.108, 2.122, 2.037, 2.109, and those cells' mean density is 6.308 g/cm³."]}, "run_times": ["r²SCAN response to a field in our DFT code, 4 runs (97 to 102 atoms): 26 to 33 s each on one H100."]}